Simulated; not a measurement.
{"formula": "Tl3Pu3HfS8", "space_group": "R-3m", "property": "electric field gradients and quadrupole couplings", "method": {"name": "r²SCAN+rVV10", "program": "dft", "known_error": "In our tests on 74 crystals, none a known magnet or with a U, 83 quadrupole couplings lay typically 10% from the measured ones, but small ones can be far off, and in four salts with nearly degenerate d orbitals Fe's Mössbauer splittings were mostly 1.6 to 3 times too large."}, "notes": ["The gradients are for atoms at rest. Vzz is the tensor's principal value of largest size. A coupling is the size of eQVzz/h, for the isotope's tabulated quadrupole moment Q (Stone, IAEA, INDC(NDS)-0833, 2021). A site's number counts its element's sites in the structure's order.", "Spin–orbit coupling is left out, which can move the gradients at and beside Tl, Pu and Hf. In our tests it moved some heavy elements' by next to nothing, and Bi's in Bi₂Se₃ by over half.", "We haven't compared a gradient at Tl with measurement, so the known error doesn't cover it.", "The gradients are those of the magnetic state, whose order, uneven filling of the orbitals or slight distortion can give a site a gradient or an asymmetry that the structure's symmetry forbids. Where it makes a site's atoms differ, the largest is given. An NQR line leaves out the hyperfine field of that order, which would split it.", "The remaining notes are on the crystal's structure and ground state.", "A partly filled 5f shell has several states in r²SCAN, and a calculation can end in one that is up to 0.1 eV per atom above the lowest, with another gap and another ranking of the magnetic orders.", "r²SCAN puts the filled 5f levels of plutonium too high and the empty ones too low, so the real gap may be much wider than r²SCAN's.", "With spin–orbit coupling a gap in r²SCAN+rVV10 is usually too narrow, so it needn't be nearer the real one than the gap without.", "r²SCAN+rVV10 can choose the wrong magnetic order, or give one to a crystal that really has none."], "caution": "The crystal's structure or ground state is in some doubt; see the notes after the results.", "structure": {"cell": {"a": 8.015, "c": 22.291}, "sites": [["Tl", "9d", 0.5, 0, 0.5], ["Pu", "9e", 0.5, 0, 0], ["Hf", "3a", 0, 0, 0], ["S", "6c", 0, 0, 0.2657], ["S", "18h", 0.1541, 0.8459, 0.0642]], "relaxed_in": "r²SCAN+rVV10", "starting_structure": "a calculated one from the Alexandria database"}, "values": {"sites": {"Tl": {"Vzz_1e21_V_per_m2": -7.62, "asymmetry": 0.19}, "Pu": {"Vzz_1e21_V_per_m2": null}, "Hf": {"Vzz_1e21_V_per_m2": 1.6, "asymmetry": 0.0, "isotope": "177Hf", "quadrupole_coupling_size_MHz": 130, "highest_NQR_line_MHz": 27.9}, "S1": {"Vzz_1e21_V_per_m2": 2.05, "asymmetry": 0.0, "Vzz_axis": "along c", "isotope": "33S", "quadrupole_coupling_size_MHz": 3.44, "highest_NQR_line_MHz": 1.72}, "S2": {"Vzz_1e21_V_per_m2": 1.17, "asymmetry": 0.77, "Vzz_axis": "at 75° to its shortest bond (to Hf)", "isotope": "33S", "quadrupole_coupling_size_MHz": 1.96, "highest_NQR_line_MHz": 1.07}}}, "ground_state": {"method": "r²SCAN+rVV10", "program": "dft", "energy_above_hull_meV_per_atom": 27, "magnetic_order": "antiferromagnetic", "kind_of_order_is_decided_in_this_method": false}, "notes_on_the_results": {"notes": ["In 10²¹ V/m², Vzz comes out as +21.3 (asymmetry 0.15) at Pu. That isn't given as a value, since the f shell may be partly filled, and this calculation can't be relied on for which of its orbitals are filled.", "By Löwdin's projections, S1's p orbital along the axis of Vzz holds 1.49 electrons, and the two across it 1.53 each on average; S2's p orbital along the axis of Vzz holds 1.52 electrons, and the two across it 1.56 each on average. These counts move charge from anions to cations, so they compare only between sites with like neighbours, and to about 0.03 electron. In our tests an imbalance of under 0.2 electron followed the gradient poorly.", "The remaining notes are on the crystal's structure and ground state.", "The ground state's moments on plutonium are the spins alone, without the orbital moments that spin–orbit coupling brings. The real moments on plutonium, and their order, may be quite different, or they may vanish.", "The magnetic order is undecided, since the lowest states are too close to rank with confidence.", "The ground state's band edges weren't searched for again with spin–orbit coupling, so its gap with that may be too wide."]}, "run_times": {"this_property": ["r²SCAN+rVV10 single point with electric field gradients (30 atoms, 50 k-points, spin-polarised): 1.8 min on 16 vCPUs (Intel Xeon).", "r²SCAN+rVV10 single point (30 atoms, 50 k-points, spin-polarised): 88 s on 16 vCPUs (Intel Xeon).", "Together these used 53 vCPU-minutes."]}}